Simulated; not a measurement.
{"formula": "Mg2GeSiN4", "space_group": "Pmn2_1", "property": "point defect", "of": {"defect": "Ce on Mg's site"}, "method": {"name": "r²SCAN supercell at one k-point, searched from several starting structures in PBEsol, corrected for its size, and set against HSE06's band edges", "program": "VASP 6.6.1, with our DFT code for the band edges and the permittivity, and pydefect 0.10.1 for the correction", "known_error": "Levels of a 4f shell weren't checked against measurement, but in r²SCAN Eu's lay 1.1 and 2.9 eV nearer the valence band, in two crystals, than an empirical model of spectra puts them; formation energies were 0.5 eV off for Schottky and Frenkel pairs, nearly all in halides, and a like calculation of neutral oxygen vacancies was 0.8 eV off."}, "notes": ["Charges from +2 to −4 were calculated, in a supercell of 64 atoms whose images lie 9.8 Å apart. There, at one mean-value k-point, away from Γ, VASP relaxed 31 defect structures with PBEsol, and then, with r²SCAN, the best at each charge that the defect held. A relaxation stops, often at its first step in the second functional, once it is predicted to gain under 4 meV more in the first or 8 meV in the second, and that gain is counted. One that runs out of steps may have up to 50 meV left. The size correction (after Kumagai and Oba) uses a static permittivity of 7.2 to 9.1 by axis.", "Only the nearest neighbours are listed, so longer bonds may be left out.", "The remaining notes are on the crystal's structure and ground state.", "The gap in r²SCAN is typically 20 to 30% too narrow, by our tests."], "caution": "Some of these results are doubtful; see the notes after them.", "structure": {"cell": {"a": 6.137, "b": 5.701, "c": 5.083}, "sites": [["Mg", "4b", 0.2497, 0.1688, 0], ["Ge", "2a", 0, 0.3494, 0.4904], ["Si", "2a", 0, 0.657, 0.99], ["N", "2a", 0, 0.377, 0.1261], ["N", "2a", 0, 0.6393, 0.6487], ["N", "4b", 0.2395, 0.8121, 0.0858]], "relaxed_in": "r²SCAN", "starting_structure": "a calculated one from the Alexandria database"}, "values": {"stable_charges": null, "transition_levels": null, "formation_energy_with_fermi_level_at_valence_band_top_eV": null, "formation_energy_with_fermi_level_in_mid_gap_eV": null}, "ground_state": {"method": "r²SCAN", "program": "our DFT code", "energy_above_hull_meV_per_atom": 55, "magnetic_order": "none"}, "notes_on_the_results": {"notes": ["The band edges are HSE06's, by our DFT code, 4.0 eV apart. Aligned by the mean electrostatic potential, HSE06's valence-band top lies 0.70 eV below r²SCAN's, and its conduction-band bottom 0.18 eV above r²SCAN's, whose gap is 3.09 eV with the supercell's settings. Unless it is said below, a deep level stays put while those edges move, so its depth changes by that edge's shift.", "The defect's levels aren't settled, since at a charge of −4 the whole cell rearranged. Started from the same rearrangement, the perfect supercell gains nothing that matters in PBEsol, so the rearrangement is the defect's own, and reaches too far for this cell.", "The study goes on without counting those runs of the defect, so none of the numbers below is settled. As the Fermi level rises through the gap, the defect's charge goes from +2 to +1, then −1. (+2/+1) lies 1.57 eV above the valence-band top and 2.40 eV below the conduction-band bottom. (+1/−1) lies 3.38 eV above the valence-band top and 0.59 eV below the conduction-band bottom. It takes more than one electron at once, but there the charge 0 lies 0.10 eV higher, so near that a negative U isn't shown.", "At a charge of +2, it has 4 N at 2.19 to 2.29 Å, where Mg had 4 N at 2.03 to 2.11 Å. At a charge of +1, with one unpaired electron and 94% of the atoms' spin on one Ce, it has 4 N at 2.25 to 2.34 Å, where Mg had 4 N at 2.03 to 2.11 Å. At a charge of −1, with one unpaired electron and 88% of the atoms' spin on one Ce, it has 4 N at 2.17 to 2.33 Å, where Mg had 4 N at 2.03 to 2.11 Å, and one N atom has moved 1.2 Å off its site.", "Formation energy, not settled: 2.52 eV with the Fermi level in mid-gap (−1.04 eV at the valence-band top and 3.32 eV at the conduction-band bottom), under the conditions of growth that favour the defect most, with chemical potentials, counted from the elements at 0 K, of −2.37 eV for Ce and −0.88 eV for Mg, in equilibrium with elemental Ge, N₂ gas at 1000 K and 1 bar, solid MgGeN₂ from the Materials Project and solid CeN from the Materials Project. Where the energy is below zero, the defect would form until it had moved the Fermi level. These energies put the crystal 55 meV per atom above its competing phases of other formulas, so it is taken as level with them, which narrows the chemical potentials' range or fixes them.", "At a charge of +2 the defect can capture an electron from the conduction-band bottom, which frees 2.40 eV. Its luminescence isn't settled, since its levels aren't, so these numbers are only for information. The atoms then move, by 1.1 amu^½ Å in mass-weighted distance, and give 0.52 eV to phonons, so the emission peaks at 1.88 eV. Of that relaxation, 0.21 eV is the correction for the cell's size, mostly for the ions' polarisation beyond it. The motion and its forces are only those within the cell. By the forces that set off that motion, the phonons' mean energy is 81 meV, and so the Huang–Rhys factor is 6.5. That makes the band 0.48 eV wide at half its height in the cold, and 0.51 eV at 300 K. The two states' parabolas cross 1.7 eV up, which is the classical barrier to capture without light. Any error in HSE06's gap passes into these energies.", "At a charge of −4 at least one starting structure didn't settle, or rearranged the whole cell, and is left out. Where Ce has a partly filled d or f shell, its levels are less sure, since r²SCAN misplaces such a shell. Spin–orbit coupling is left out, though it is strong in the f shell of Ce.", "These further numbers aren't settled. Another state at a charge of −4 isn't counted, since the whole cell rearranged. If it is counted, then by r²SCAN's own states, at +2, +1, 0, −1, −2, −3 and −4, the uncounted state at a charge of −4 misses being stable by 1.14 eV."]}, "run_times": {"this_property": ["Our DFT code, r²SCAN single point (16 atoms, 54 k-points): 10 s on 4 vCPUs (Intel Xeon 6975P-C).", "Our DFT code, HSE06 single point (16 atoms, 36 k-points): 36 s on 16 vCPUs (Intel Xeon).", "Our DFT code, r²SCAN single point with band energies (16 atoms, 108 k-points, bands at 4 k-points): 10 s on 4 vCPUs (AMD EPYC 9R45).", "Our DFT code, r²SCAN DFPT Γ-point phonons, permittivity and Born charges with their ground state (16 atoms, 54 k-points, further k-points of its own for the field's response): 78 s on 4 vCPUs (AMD EPYC 9R45).", "pydefect, finite-size charge corrections, 33 runs: 2 to 3 s each on 4 vCPUs, summing to 74 s.", "Its runs, timed or not, include those on the perfect crystal, and any on an element, but not those behind its hull of competing phases."]}}